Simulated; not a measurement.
{"formula": "Sr2Sb2O2Se3", "space_group": "C2/m", "property": "point defect", "of": {"defect": "N on Se's site", "site": ["Se", "4i", 0.3686, 0, 0.2966]}, "method": {"name": "r²SCAN supercell at one k-point, searched from several starting structures in PBEsol, relaxed in VASP, given its energies by single points in our DFT code, corrected for its size, and set against HSE06's band edges", "program": "VASP 6.6.1 for the supercells' structures, with our DFT code for their energies, our DFT code for the band edges and the permittivity, and pydefect 0.10.1 for the correction", "known_error": "Twenty-four acceptors' levels were 0.26 eV from measured ones on average, and mostly too deep; formation energies were 0.5 eV off for Schottky and Frenkel pairs, nearly all in halides, and a like calculation of neutral oxygen vacancies was 0.8 eV off. All those tests but the oxygen vacancies' had VASP's energies for the supercells, and not our DFT code's. The cells weren't relaxed again in our DFT code, which would usually change the energies only slightly."}, "notes": ["N₂ and O₂ are taken as no richer than at 1000 K and 1 bar, and all else is at 0 K.", "Only the nearest neighbours are listed, so longer bonds may be left out.", "The remaining notes are on the crystal's structure and ground state.", "A measured crystal that otherwise matches it is reported with a distortion to a lower symmetry, which the calculated one lacks."], "caution": "Some of these results are doubtful; see the notes after them.", "structure": {"cell": {"a": 13.393, "b": 4.036, "c": 9.559, "beta": 123.41}, "sites": [["Sr", "4i", 0.1022, 0, 0.3938], ["Sb", "4i", 0.3082, 0, 0.8553], ["O", "4i", 0.3137, 0, 0.6547], ["Se", "2a", 0, 0, 0], ["Se", "4i", 0.3686, 0, 0.2966]], "relaxed_in": "r²SCAN", "starting_structure": "a measured one from the Crystallography Open Database"}, "values": {"host_band_gap_eV": 1.16, "stable_charges": [0, -1], "transition_levels": [{"charges": "0/-1", "above_valence_band_eV": 0.0, "below_conduction_band_eV": 1.16, "kind": "shallow acceptor"}], "formation_energy_with_fermi_level_at_valence_band_top_eV": {"0": 3.03, "-1": 3.03}, "formation_energy_with_fermi_level_in_mid_gap_eV": 2.45, "growth_for_these_energies": {"favours_the_defect": "most", "chemical_potentials_from_elements_at_0_K_eV": {"N": -1.03, "Se": -0.6}, "in_equilibrium_with": ["N₂ gas at 1000 K and 1 bar", "elemental Sb", "solid SrSe from the Materials Project", "solid SrSb₂O₄ (structure by analogy)"]}}, "ground_state": {"method": "r²SCAN", "program": "our DFT code", "energy_above_hull_meV_per_atom": 0, "magnetic_order": "none"}, "notes_on_the_results": {"notes": ["By its imaginary polar vibration the perfect crystal would distort at 0 K, and these numbers are for the undistorted form.", "Charges from +1 to −1 were calculated, in a supercell of 54 atoms whose images lie 10.1 Å apart. There, at one mean-value k-point, away from Γ, VASP relaxed eleven defect structures with PBEsol, and then, with r²SCAN, the best at each charge that the defect held. A relaxation stops, often at its first step in the second functional, once it is predicted to gain under 4 meV more in the first or 8 meV in the second, and that gain is counted. One that runs out of steps may have up to 50 meV left. The size correction (after Kumagai and Oba) uses a static permittivity taken as 9 to over 200 by axis. In our DFT code's perturbation theory with r²SCAN a polar vibration is imaginary, at 20i cm⁻¹, so the crystal has no static permittivity of its own, and that vibration is taken as real and very soft. Of two sites it is on the one that is lowest at a charge of −1, by 0.11 eV in PBEsol. Its other charges were started only there, and on another site its levels may differ.", "Aligned by the mean electrostatic potential, HSE06's valence-band top lies 0.16 eV below r²SCAN's, and its conduction-band bottom 0.07 eV above r²SCAN's, whose gap is 0.93 eV with the supercell's settings. These values leave out spin–orbit coupling, which narrows the ground state's gap by 0.06 eV. Unless it is said below, a deep level stays put while those edges move, so its depth changes by that edge's shift.", "The formation energies and levels are from single points in our DFT code with r²SCAN, at the same k-point, on the structures that VASP relaxed: the perfect cell's and the defect's at charges of +1, 0 and −1. The elements' energies are our DFT code's too, as the chemical potentials are. The structures, the spins, the orbitals that decide which states count and the band masses are VASP's. So are r²SCAN's own gap and band edges above.", "The level (0/−1) is shallow: no deeper state of its hole was found by a search that began in PBEsol, and a hydrogen-like model with a calculated band mass of 0.37 free-electron masses binds it by under 0.01 eV.", "At a charge of −1, it has 2 Sb at 2.03 Å, 2 O at 2.99 Å and 2 Sr at 3.47 Å, where Se had 2 Sb at 2.83 Å, 4 Sr at 3.39 to 3.42 Å and 2 O at 3.39 Å (of which 2 Sr are now 3.84 Å away), and lies 0.5 Å off the site.", "With the Fermi level at the valence-band top, the formation energy is 6.53 eV at a charge of +1. By these runs that charge is never stable, and in a larger cell the defect may not keep it.", "The remaining notes are on the crystal's structure and ground state.", "The crystal's relaxation began in space group P2_1/c with 18 atoms in the primitive cell, and ended within 0.03 Å of the higher symmetry of space group C2/m.", "Without spin–orbit coupling, a narrow gap in r²SCAN of a compound of Sb, Te, Hg or Tl can be too wide as well as too narrow."]}, "run_times": {"this_property": ["Our DFT code, r²SCAN single point (9 atoms, 48 k-points): 10 s on 4 vCPUs (Intel Xeon).", "Our DFT code, HSE06 single point with band energies (9 atoms, 81 k-points, bands at 6 k-points): 98 s on 16 vCPUs (AMD EPYC).", "Our DFT code, r²SCAN single point with band energies (9 atoms, 108 k-points, bands at 4 k-points): 15 s on 4 vCPUs (Intel Xeon).", "Our DFT code, r²SCAN DFPT Γ-point phonons, permittivity and Born charges with their ground state (9 atoms, 108 k-points, 375-point k-mesh for the density and further k-points of its own for the field's response): 1.9 min on 16 vCPUs (AMD EPYC).", "Our DFT code, r²SCAN DFPT Γ-point phonons with their ground state (9 atoms, 432 k-points): 68 s on 16 vCPUs (AMD EPYC).", "pydefect, finite-size charge corrections, 10 runs: 2 to 5 s each on 4 vCPUs, summing to 29 s.", "Our DFT code, r²SCAN single point, 4 runs (54 atoms, 1 k-point): from 23 s (charged cell) to 3.3 min (spin-polarised) on 4 vCPUs (Intel Xeon), summing to 6.7 min.", "Its runs, timed or not, include those on the perfect crystal, and any on an element, but not those behind its hull of competing phases."]}}